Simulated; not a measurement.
{"material": "amorphous Hf₅₈Sr₂₉Al₇Zr₆ oxide", "nominal_atomic_percent": {"Al": 2.62, "Hf": 21.68, "O": 62.62, "Sr": 10.84, "Zr": 2.24}, "how_its_cells_were_made": "The learned potential PET-MAD-S 1.6 cooled 6 melts of about 99 atoms (starting temperature 4200 to 4500 K) at 93 to 99 K/ps, with its pressure corrected to DFT's, to 45% of their starting temperature, and then to 300 K in a few ps. VASP, in r²SCAN+rVV10 without spin, then relaxed each glass's atoms and volume at 0 K. Springs kept the hot anions from pairing. So fast a quench leaves more disorder than a real glass has, and the composition may really crystallise or unmix.", "cell": "Number 4 of 6. One cell's values scatter about the glass's.", "atoms_in_the_cell": {"Al": 2, "Hf": 22, "O": 62, "Sr": 11, "Zr": 2}, "structure": {"method": "A learned potential's quench, last relaxed in r²SCAN+rVV10 by our DFT code.", "cubic_cell_side_angstrom": 11.164, "positions_angstrom": {"Al": [[3.79, 3.36, 3.67], [1.23, 1.72, 2.16]], "Hf": [[8.96, 8.89, 9.03], [9.58, 1.11, 6.9], [7.92, 9.6, 6.14], [6.27, 8.83, 3.03], [7.09, 3.21, 2.15], [1.72, 1.9, 5.13], [5.2, 5.73, 2.34], [5.48, 9.15, 11.03], [1.44, 7.51, 2.66], [4.19, 6.49, 5.33], [1.7, 4.67, 0.47], [10.82, 3.97, 6.25], [2.85, 1.05, 10.21], [10.17, 5.84, 9.07], [10.72, 4.33, 2.97], [0.85, 7.32, 6.57], [9.56, 7.1, 3.83], [8.35, 3.23, 8.91], [2.05, 10.9, 7.51], [3.1, 9.51, 4.55], [8.11, 0.03, 0.33], [5.14, 9.07, 7.7]], "O": [[1.38, 3.0, 6.74], [5.47, 7.15, 3.81], [0.77, 3.73, 4.5], [0.23, 1.21, 3.54], [8.71, 4.9, 7.72], [2.22, 3.07, 10.41], [1.74, 9.68, 3.16], [2.64, 2.16, 3.08], [6.05, 10.68, 7.1], [1.16, 5.5, 2.26], [6.42, 3.61, 9.31], [0.43, 0.59, 6.35], [6.58, 10.09, 1.38], [1.52, 9.2, 6.24], [1.19, 0.19, 9.28], [1.95, 7.89, 0.8], [7.22, 2.0, 3.85], [6.96, 1.6, 0.95], [3.27, 9.47, 8.26], [9.51, 9.8, 10.68], [3.74, 2.72, 5.29], [10.68, 7.9, 8.33], [8.61, 7.01, 9.75], [2.64, 6.46, 6.74], [6.88, 4.98, 3.18], [6.34, 4.73, 0.73], [9.73, 5.83, 2.23], [9.0, 0.03, 5.19], [8.0, 7.89, 2.87], [3.46, 1.12, 8.25], [4.16, 5.22, 9.37], [5.59, 7.56, 1.23], [1.67, 0.76, 0.79], [4.09, 10.53, 10.88], [4.58, 1.99, 10.73], [6.85, 9.92, 4.55], [6.98, 10.01, 9.97], [4.58, 10.15, 3.41], [5.06, 3.09, 2.51], [7.73, 2.01, 7.3], [9.71, 5.15, 4.76], [4.53, 8.45, 5.95], [9.09, 10.43, 7.68], [7.24, 8.34, 7.62], [5.41, 5.36, 6.4], [2.93, 0.17, 5.56], [8.6, 1.41, 10.02], [9.51, 4.28, 10.22], [0.37, 7.1, 4.71], [9.15, 3.09, 2.49], [5.15, 7.95, 9.45], [2.91, 7.55, 4.03], [10.72, 8.29, 2.63], [9.38, 0.2, 1.89], [0.52, 3.19, 1.41], [0.15, 5.54, 7.4], [10.26, 2.69, 7.98], [3.63, 5.06, 0.94], [3.87, 5.1, 3.8], [9.63, 2.52, 5.36], [9.24, 8.33, 5.46], [0.76, 5.7, 10.22]], "Sr": [[7.48, 4.15, 5.47], [10.96, 2.11, 10.33], [8.08, 6.51, 0.84], [3.39, 3.91, 7.49], [2.74, 7.31, 9.68], [5.46, 0.79, 5.19], [11.01, 9.96, 4.57], [4.7, 0.76, 1.74], [0.39, 9.83, 0.8], [6.06, 1.04, 8.97], [6.48, 6.05, 8.48]], "Zr": [[4.84, 3.98, 10.7], [9.16, 1.33, 3.59]]}}, "density": {"method": "The volume that VASP's r²SCAN+rVV10 gave after the learned potential's quench.", "known_error": "It was 4% from the measured density (root mean square) in 45 oxide glasses and dense films.", "g_per_cm3": 7.3}, "thermal_conductivity": {"method": "Calculated by the harmonic theory of Allen and Feldman, in r²SCAN+rVV10 without spin, by our plane-wave PAW DFT code. That relaxed the cell's atoms again at its volume, to 0.003 eV/Å, and found its force constants by perturbation theory, at 500 eV and Γ. They were interpolated to 4×4×4 wavevectors, with the long-ranged forces of the Born charges. A mode's diffusivity sums its couplings to the others by the heat flux, and we gave that sum's delta function a Gaussian's standard deviation of 1 meV, which is four spacings of the lower half of the modes. The modes have Bose–Einstein statistics, and the structure is frozen at every temperature. Anharmonicity, the long free paths of sound waves, any electrons' heat and a film's interfaces are left out.", "known_error": "It usually reads low, and it failed its check on films. For about 55 bulk oxide glasses at room temperature, it gave a median 0.8 of the measured value, and 0.65 to 1.1 for eight in ten. About a quarter of those were measured as diffusivities, which we multiplied by our own heat capacities. For 19 oxide and nitride films the median was 0.8 too, but that range was 0.5 to 1.6, and it predicted the changes between one laboratory's films no better than assuming none. In–Zn and In–Ga–Zn oxides read 0.45 to 0.75, and no oxide of Hf or Zr could be checked. Other temperatures are nearly unchecked, and the cold values can be much lower still, as Si₃N₄'s was at 100 K.", "at_300_k_w_per_m_k": 0.714, "along_x_y_and_z_at_300_k_w_per_m_k": [0.704, 0.733, 0.705], "by_temperature_w_per_m_k": {"100 K": 0.39, "150 K": 0.516, "200 K": 0.606, "250 K": 0.67, "300 K": 0.714, "400 K": 0.768, "500 K": 0.797, "600 K": 0.815}}, "dielectric_response": {"method": "Perturbation theory in r²SCAN+rVV10 by our DFT code, on a shifted 2×2×2 mesh, with the ions' part from the harmonic modes at Γ. One soft mode can dominate that part in a cell.", "known_error": "These weren't themselves checked against measurements. In 356 oxide cells both constants were a median 2% above those of a method in VASP, whose static constant erred by about 25% against measured oxides. That one was 1.6 to 1.8 times too high for five of nine films with much La or Zr, and only 0.4 to 0.6 of the four highest measured constants, those of Nb₂O₅, SrTa₂O₆, LaLuO₃ and a bismuth borate.", "electronic_dielectric_constant": 3.83, "static_dielectric_constant": 15.5, "mean_born_charges_e": {"Al": 2.72, "Hf": 4.74, "O": -2.38, "Sr": 2.56, "Zr": 4.83}}, "run_times": ["r²SCAN+rVV10 relaxation, perturbation theory with a field and Allen–Feldman sums in our DFT code (99 atoms): 804 s on 16 vCPUs (AMD EPYC)."]}